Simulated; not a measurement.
{"formula": "SrTiO3", "space_group": "Imma", "property": "point defect", "of": {"defect": "La on Sr's site"}, "method": {"name": "HSE06 supercell at one k-point, with the atoms held where r²SCAN left them after a search in PBEsol, and corrected for its size", "program": "VASP 6.6.1, with our DFT code for the band gap and the permittivities, and pydefect 0.10.1 for the correction"}, "notes": ["Charges from +1 to −1 were calculated, in a supercell of 60 atoms whose images lie 9.6 Å apart. There, at one mean-value k-point, away from Γ, VASP relaxed ten defect structures with PBEsol, and then, with r²SCAN, the best at each charge that the defect held. A relaxation stops, often at its first step in the second functional, once it is predicted to gain under 4 meV more in the first or 8 meV in the second, and that gain is counted. One that runs out of steps may have up to 50 meV left. The size correction (after Kumagai and Oba) uses a static permittivity taken as over 200. In our DFT code's perturbation theory with r²SCAN a polar vibration is imaginary, at 91i cm⁻¹, so the crystal has no static permittivity of its own, and that vibration is taken as real and very soft.", "Only the nearest neighbours are listed, so longer bonds may be left out.", "A shallow level's depth isn't the hybrid's own, since the model takes its mass and permittivity from the study in r²SCAN. In such a compound of Ti, HSE06's gap may be too wide as well as too narrow, and the levels' depths err with it.", "The remaining notes are on the crystal's structure and ground state.", "The gap in r²SCAN is typically 20 to 30% too narrow, by our tests."], "caution": "Some of these results are doubtful; see the notes after them.", "structure": {"cell": {"a": 5.522, "b": 7.805, "c": 5.53}, "sites": [["Sr", "4e", 0, 0.25, 0.5003], ["Ti", "4a", 0, 0, 0], ["O", "4e", 0, 0.25, 0.0228], ["O", "8g", 0.25, 0.5115, 0.25]], "relaxed_in": "r²SCAN", "starting_structure": "a calculated one from the Open Quantum Materials Database"}, "values": {"host_band_gap_eV": 3.38, "stable_charges": [1, 0], "transition_levels": [{"charges": "+1/0", "above_valence_band_eV": 3.38, "below_conduction_band_eV": 0.0, "kind": "shallow donor"}]}, "ground_state": {"method": "r²SCAN", "program": "our DFT code", "energy_above_hull_meV_per_atom": 0, "magnetic_order": "none"}, "notes_on_the_results": {"notes": ["By its imaginary polar vibration the perfect crystal would distort at 0 K, and these numbers are for the undistorted form.", "VASP then ran HSE06 on two of the defect's structures and on the perfect cell, with the atoms held. Those are the states that were stable in r²SCAN or might become so, with any other spin that lay lowest in PBEsol but that neither of the two could hold, and the hybrid hasn't tested any other charge. The valence-band top is the perfect cell's highest level, moved by r²SCAN's step from its k-point to the true top, and the gap of 3.4 eV is HSE06's by our DFT code.", "As the Fermi level rises through the gap, the defect's charge goes from +1 to 0. (+1/0) is shallow: no deeper state of its electron was found, and a hydrogen-like model with a calculated band mass of 0.85 free-electron masses binds it by under 0.01 eV. No negative state was found to be stable in the gap.", "Counting from the valence-band top, the study from r²SCAN's energies, in the same gap, has (+1/0) shallow, under 0.01 eV from the conduction-band bottom by a hydrogen-like model.", "At a charge of +1, it has 12 O at 2.53 to 2.89 Å, where Sr had 12 O at 2.64 to 2.89 Å.", "In HSE06 some of the charge is in a band at a charge of 0, so that state is left out.", "Where La has a partly filled d or f shell, its levels are less sure, since its structures and spins come from semilocal functionals, and a hybrid too can misplace such a shell. At a charge of −1 the extra electrons spread widely from each of the search's usual starting structures that settled in PBEsol, whose conduction band lies too low. So four distorted starting structures were relaxed again at a k-point where that band lies 0.10 eV higher. None gave a settled structure with those electrons localised in the gap. A DX centre isn't ruled out.", "These further numbers aren't settled. A state at a charge of 0 isn't counted, since some of the charge is in a band. If it is counted, then by HSE06's own states, at +1 and 0, (+1/0) lies 0.17 eV inside the conduction band. The energy of so spread an electron depends on the cell. At its one k-point, the perfect crystal's lowest empty level lies 0.35 eV above the conduction-band bottom, and the electron gains up to 0.18 eV by exchange with itself.", "The remaining notes are on the crystal's structure and ground state.", "The crystal's relaxation began in space group Pnma with 20 atoms in the primitive cell, and ended within 0.03 Å of the higher symmetry of space group Imma."], "on_the_method": {"known_error": "Twenty donors' levels were 0.13 eV from measured ones on average, but the eight deeper than 0.1 eV were 0.3 off and the worst 1.2."}}, "run_times": {"this_property": ["Our DFT code, r²SCAN single point, 2 runs (10 atoms): 5 s (4×4×4 k-mesh) and 11 s (300 k-points) on 4 vCPUs (Intel Xeon).", "Our DFT code, HSE06 single point with band energies (10 atoms, 4×4×4 k-mesh, bands at 4 k-points): 26 s on 16 vCPUs (Intel Xeon).", "Our DFT code, r²SCAN single point with band energies (10 atoms, 6×6×6 k-mesh, bands at 4 k-points): 8 s on 4 vCPUs (Intel Xeon).", "Our DFT code, r²SCAN DFPT Γ-point phonons, permittivity and Born charges with their ground state (10 atoms, 5×5×5 k-mesh, further k-points of its own for the field's response): 18 s on 16 vCPUs (AMD EPYC).", "pydefect, finite-size charge corrections, 11 runs: 2 s each on 4 vCPUs, summing to 22 s.", "Its runs, timed or not, include those on the perfect crystal, and the semilocal search for the defect's structures."]}}